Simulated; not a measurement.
{"formula": "Ba2Hf3O8", "space_group": "C2/m", "property": "point defect", "of": {"defect": "K on Ba's site"}, "method": {"name": "DD-RSH-CAM supercell at one k-point, with the atoms held where r²SCAN left them after a search in PBEsol, and corrected for its size", "program": "VASP 6.6.1, with our DFT code for the band gap and the permittivities, and pydefect 0.10.1 for the correction", "known_error": "Four deep acceptors' levels were 0.4 to 1.2 eV deeper than measured."}, "notes": ["Charges from +1 to −1 were calculated, in a supercell of 65 atoms whose images lie 10.2 Å apart. There, at one mean-value k-point, away from Γ, VASP relaxed ten defect structures with PBEsol, and then, with r²SCAN, the best at each charge that the defect held. A relaxation stops, often at its first step in the second functional, once it is predicted to gain under 4 meV more in the first or 8 meV in the second, and that gain is counted. One that runs out of steps may have up to 50 meV left. The size correction (after Kumagai and Oba) uses a static permittivity of 11.3 to 19.7 by axis.", "VASP then ran DD-RSH-CAM on three of the defect's structures and on the perfect cell, with the atoms held. Those are the states that were stable in r²SCAN or might become so, and the hybrid hasn't tested any other charge. The valence-band top is the perfect cell's highest level, moved by r²SCAN's step from its k-point to the true top, and the gap of 7.3 eV is DD-RSH-CAM's by our DFT code. These values leave out spin–orbit coupling, which hardly changes the ground state's gap. DD-RSH-CAM's share of exact exchange falls from 100% at short range to 28% at long range, which is the inverse of the crystal's electronic permittivity, and is half way between at 0.3 Å. Where a band edge is made of d levels whose shell isn't full, DD-RSH-CAM's gap can be far too wide: by 1 to 3 eV in the monoxides from MnO to NiO (Liu et al., 2020, J. Phys.: Condens. Matter 32, 015502). In our tests it is 0.7 eV too wide in TiO₂, whose shell is empty, and in LiCoO₂, whose cobalt has no moment, it is 6.5 eV where HSE06 gives 4.2.", "This K has no valence electron left to give once the defect's charge is −1, so at +1 the further holes are on the host's atoms. Only the nearest neighbours are listed, so longer bonds may be left out.", "The remaining notes are on the crystal's structure and ground state.", "The gap in r²SCAN is typically 20 to 30% too narrow, by our tests."], "caution": "Some of these results are doubtful; see the notes after them.", "values": {"host_band_gap_eV": 7.26, "stable_charges": [1, 0, -1], "transition_levels": [{"charges": "+1/0", "above_valence_band_eV": 1.98, "below_conduction_band_eV": 5.28}, {"charges": "0/-1", "above_valence_band_eV": 2.1, "below_conduction_band_eV": 5.16}]}, "structure": {"cell": {"a": 12.556, "b": 6.561, "c": 5.521, "beta": 110.33}, "sites": [["Ba", "4i", 0.2811, 0, 0.8343], ["Hf", "2a", 0, 0, 0], ["Hf", "4h", 0, 0.2616, 0.5], ["O", "4i", 0.0907, 0, 0.402], ["O", "4i", 0.3995, 0, 0.5268], ["O", "8j", 0.0947, 0.2153, 0.8855]], "relaxed_in": "r²SCAN", "starting_structure": "a calculated one from the Alexandria database"}, "ground_state": {"method": "r²SCAN", "program": "our DFT code", "energy_above_hull_meV_per_atom": 104, "magnetic_order": "none"}, "notes_on_the_results": {"notes": ["As the Fermi level rises through the gap, the defect's charge goes from +1 to 0, then −1. (+1/0) lies 1.98 eV above the valence-band top and 5.28 eV below the conduction-band bottom. (0/−1) lies 2.10 eV above the valence-band top and 5.16 eV below the conduction-band bottom.", "Counting from the valence-band top, the study from r²SCAN's energies, in HSE06's gap of 5.7 eV, has (+1/0) unsettled at 0.35 eV; (0/−1) at 1.17 eV. That puts (0/−1) 4.53 eV below HSE06's conduction-band bottom. That study's energy at a charge of 0 isn't plain r²SCAN's, whose self-interaction tends to spread a carrier. The trapped hole's energy is taken from its orbital, as calculated in the same structure without that carrier.", "At a charge of −1, it has 6 O at 2.64 to 2.96 Å, where Ba had 6 O at 2.58 to 2.83 Å. At a charge of 0, with one unpaired electron and 75% of the atoms' spin on one O, it has 6 O at 2.64 to 2.92 Å, where Ba had 6 O at 2.58 to 2.83 Å. At a charge of +1, it has 6 O at 2.62 to 2.96 Å, where Ba had 6 O at 2.58 to 2.83 Å, and one O atom has moved 1.5 Å off its site, and two O have formed a bond of 1.50 Å.", "At a charge of +1, DD-RSH-CAM leaves a force of 1.2 eV/Å, net of any in the perfect cell, on an atom, so that state might gain up to some tenths of an eV by relaxing. With self-interaction taken out, the study in r²SCAN traps a hole 1.17 eV from the valence-band top, at a charge of 0. Methods can differ by half an eV or more on such a carrier, even on one structure.", "The charge 0 is stable by only 0.06 eV, which is within this method's error, so it may not be stable at all. In the study in r²SCAN, the last hole at a charge of +1 is bound hardly more deeply, if at all, than one that traps itself in the perfect crystal, which gains 0.82 eV with its self-interaction avoided. So it may belong or pass to the host, and that charge may not be stable."]}, "run_times": {"this_property": ["Our DFT code, r²SCAN DFPT permittivity and Born charges with their ground state (13 atoms, 48 k-points, further k-points of its own for the field's response): 50 s on 4 vCPUs (Intel Xeon Platinum 8488C).", "Our DFT code, RPA@r²SCAN dielectric matrix at one q-point with its ground state (13 atoms, 4 k-points, 890 empty bands, 150 eV screening cutoff): 35 s on 16 vCPUs (Intel Xeon).", "Our DFT code, DD-RSH-CAM single point (13 atoms, 30 k-points): 53 s on 16 vCPUs (Intel Xeon).", "Our DFT code, DD-RSH-CAM's screened stand-in single point with band energies (13 atoms, 30 k-points, bands at 5 k-points): 2.1 min on 16 vCPUs (Intel Xeon).", "Our DFT code, r²SCAN single point (13 atoms, 48 k-points): 9 s on 4 vCPUs (Intel Xeon Platinum 8375C).", "Our DFT code, HSE06 single point with band energies (13 atoms, 30 k-points, bands at 5 k-points): 1.7 min on 16 vCPUs (Intel Xeon).", "Our DFT code, r²SCAN single point with band energies (13 atoms, 100 k-points, bands at 4 k-points): 18 s on 4 vCPUs (Intel Xeon).", "Our DFT code, r²SCAN DFPT Γ-point phonons, permittivity and Born charges with their ground state (13 atoms, 48 k-points, further k-points of its own for the field's response): 4 s on one H100 GPU.", "pydefect, finite-size charge corrections, 20 runs: 2 to 3 s each on 4 vCPUs (Intel Xeon), summing to 41 s.", "Its runs, timed or not, include those on the perfect crystal, and the semilocal search for the defect's structures."]}}